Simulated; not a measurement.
{"material": "amorphous Si₂₂Te₇₈", "family": "selector and phase-change alloys", "design": {"base": "Te", "second": "Si", "second_percent": 22, "third": null, "third_percent": 0, "fourth": null, "fourth_percent": 0}, "nominal_atomic_percent": {"Si": 22.0, "Te": 78.0}, "method": "A learned potential (a NEP) cooled 6 melts of about 100 atoms (starting temperature 1200 K) at 0.7 K/ps, under 0.3 GPa, and another, PET-MAD, annealed them. r²SCAN+rVV10 then relaxed each glass's atoms and volume at 0 K. The melts were cooled under a load, which was chosen to bring six trial glasses near their measured densities. So fast a quench leaves more disorder than a real glass has, and the composition may really crystallise or unmix. VASP then calculated the cells in r²SCAN+rVV10 at one k-point, without spin. A cell counts as relaxed if no force is over 0.15 eV/Å. A learned potential proposes how the ions follow a strain or a field, and directions in which it slides are pinned. That can leave one cell's modulus a fifth too high. The moduli are Voigt's averages, an upper bound. Neighbours are counted within 0.4 Å of the sum of their covalent radii but not across four-membered rings, and their means are over the atoms. The mean bond length averages each kind of bond's median. The formation energy is from the elements' crystals and molecules, whose runs had their own cutoff and k-meshes, with no correction. The electrons' responses are plain r²SCAN's. The spectrum is of independent electrons on a finer mesh, with the empty bands raised by HSE06's shift. Tauc's line is fitted where α is 100,000 to 400,000 per cm. The index is at 1550 nm, from that spectrum alone. The index leaves out the defects' absorption, below the Tauc gap or under 0.25 eV in r²SCAN. A nearly gapless cell's index can be a fifth from the others'.", "check_against_measurements": {"summary": "Against measurements on chalcogenide films and glasses, this method's mean error, and its root-mean-square error in a change, were: density 3% low and 4% (32 cases, and 1 with no value); Young's modulus 14% low and 20% (32 cases); index 7% high and 11% (18 cases); dielectric constant κ 4% high and 24% (8 cases, and 2 with no value); Tauc gap 22% low and 29% (27 cases). Over amorphous materials of all sorts, they were 1% high and 2% for 50 bond lengths, and 1% high and 13% for 53 coordination numbers. Between like materials the Tauc gap did no better than predicting no change. There were too few cases to judge dielectric constant κ. No formation energy or thermal conductivity was compared.", "properties": {"density": {"bar": "met", "least_change_taken_as_resolved": "10%"}, "Young's modulus": {"bar": "missed, with an error in a change of 20%, against a bar of 13% and 44% for predicting no change", "least_change_taken_as_resolved": "22%"}, "refractive index": {"bar": "missed, with an error in a change of 11%, against a bar of 3.5% and 22% for predicting no change", "least_change_taken_as_resolved": "13%"}, "mean bond length": {"bar": "missed, with an error in a change of 2.7% among films, against a bar of 2% and 22% for predicting no change", "least_change_taken_as_resolved": "4%"}, "mean coordination number": {"bar": "missed, with an error in a change of 13% (15% among films), against a bar of 10% and 69% for predicting no change", "least_change_taken_as_resolved": "17%"}}, "failed": {"Tauc gap, between like materials": "an error in a change of 29%, against a bar of 9% and 24% for predicting no change"}}, "remarks": ["Tauc's line is fitted to the cells' mean r²SCAN spectrum of independent electrons, raised by that much, where α is 100,000 to 400,000 cm⁻¹."], "density_g_per_cm3": {"mean": 4.83, "standard_error": 0.029, "cells": 6}, "youngs_modulus_gpa": {"mean": 16.38, "standard_error": 0.353, "cells": 6}, "refractive_index": {"mean": 3.463, "standard_error": 0.066, "cells": 4}, "tauc_gap_ev": {"mean": 0.941, "standard_error": 0.075, "cells": 4}, "mean_coordination": {"mean": 2.507, "standard_error": 0.022, "cells": 6}, "mean_bond_length_angstrom": {"mean": 2.619, "standard_error": 0.005, "cells": 6}, "formation_energy_ev_per_atom": {"mean": 0.049, "standard_error": 0.002, "cells": 6}, "reuss_lower_bound_on_youngs_modulus_gpa": 14.449, "neighbours": {"Si": {"Si": {"number": 0.258, "median_distance_angstrom": 2.358}, "Te": {"number": 3.742, "median_distance_angstrom": 2.535}}, "Te": {"Si": {"number": 1.056, "median_distance_angstrom": 2.535}, "Te": {"number": 1.03, "median_distance_angstrom": 2.812}}}, "spectrum": {"note": "Near and below the gap it includes the defect states that so fast a quench leaves.", "photon_energy_ev": [0.4, 0.9, 1.4, 1.9, 2.4, 2.9, 3.4, 3.9], "epsilon_2": [10.483, 1.968, 3.538, 7.881, 10.798, 11.316, 9.876, 8.54]}, "notes_on_the_results": {"remarks": ["Cell 1 gave no response to a field. Its gap in r²SCAN is under 0.25 eV, which is too narrow for a finite field.", "Cell 2 gave no response to a field. Its gap in r²SCAN is under 0.25 eV, which is too narrow for a finite field.", "Cell 3 gave no response to a field. Its gap in r²SCAN is under 0.25 eV, which is too narrow for a finite field.", "Cell 4 gave no response to a field. Its gap in r²SCAN is under 0.25 eV, which is too narrow for a finite field.", "HSE06's highest filled and lowest empty levels at Γ, which may be a defect's, lie 0.21, 0.28, 0.34, 0.23 eV apart in the cells. It puts the six levels on each side of the gap 0.34 eV further apart, on average, than r²SCAN does.", "The cells' own indices are 3.341, 3.612, 3.531, 3.362, and those cells' mean density is 4.808 g/cm³."]}, "run_times": ["melt and quench on a learned NEP in LAMMPS, and an anneal on PET-MAD-S 1.6, 6 runs (100 atoms): 1,125 to 1,236 s each on 4 vCPUs (AMD EPYC).", "r²SCAN+rVV10 relaxation in VASP, 6 runs (100 atoms): 647 to 5,324 s each on 16 vCPUs (AMD EPYC, Intel Xeon).", "a step, with no result, 4 runs: 85 to 168 s each on 16 vCPUs (AMD EPYC, Intel Xeon).", "r²SCAN+rVV10 elastic constants in VASP, 6 runs (100 atoms): 812 to 1,388 s each on 16 vCPUs (AMD EPYC, Intel Xeon).", "HSE06 levels in VASP, 4 runs (100 atoms): 174 to 285 s each on 16 vCPUs (AMD EPYC, Intel Xeon).", "r²SCAN optical spectrum in VASP, 4 runs (100 atoms): 459 to 987 s each on 16 vCPUs (AMD EPYC, Intel Xeon)."]}